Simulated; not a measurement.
{"formula": "CdPtF6", "space_group": "R-3", "property": "Seebeck coefficient against doping and temperature", "of": {"carriers": "electrons"}, "method": {"name": "Boltzmann equation at a constant relaxation time, on HSE06's bands with spin–orbit coupling, as our own script fitted them to its levels and r²SCAN's", "program": "The DFT code and BoltzTraP2 26.3.1", "known_error": "In our only tests with gaps over 1 eV in r²SCAN, on three oxides and TiCoSb, whose gaps reach 2.2 eV, it fell short of all 14 measured coefficients, typically by a third."}, "notes": ["BoltzTraP2 interpolated the bands from 166 k-points that symmetry leaves distinct, and misses further points near the edges by about 1 meV.", "Each mass is that of one parabolic band with as many electrons and the same conductivity or Seebeck coefficient.", "The values without an axis are for grains of all orientations side by side.", "While one sign of carrier conducts, the coefficient depends on how the relaxation time changes with energy, and not on its length. The second set of values has scattering in proportion to the density of states, which in doped crystals missed measurements by more, nearly always falling short, and sometimes had the wrong sign.", "Doping only moves the Fermi level in the static crystal's bands, which is crude at 10²¹ per cm³. Phonon drag and polarons are left out, and whether the crystal can be so doped or so heated isn't calculated.", "The remaining notes are on the crystal's structure and ground state.", "In our tests on compounds of Rh, Ir, Pd, Pt or Au with oxygen or a halogen, the gap in r²SCAN was typically 30 to 50% narrower than HSE06's, which may itself be too wide.", "With spin–orbit coupling a gap in r²SCAN is usually too narrow, so it needn't be nearer the real one than the gap without."], "caution": "Some of these results are doubtful; see the notes after them.", "structure": {"cell": {"a": 5.105, "c": 14.668}, "sites": [["Cd", "3a", 0, 0, 0], ["Pt", "3b", 0, 0, 0.5], ["F", "18f", -0.0114, 0.3019, 0.578]], "relaxed_in": "r²SCAN", "starting_structure": "a measured one from the Crystallography Open Database"}, "values": {"net_doping_per_cm3": [1e+18, 1e+19, 1e+20, 1e+21], "seebeck_coefficient_microvolt_per_K": {"300 K": [-692, -494, -298, -121], "600 K": [-771, -573, -375, -183], "900 K": [-809, -610, -412, -215]}, "seebeck_coefficient_with_scattering_by_density_of_states_microvolt_per_K": {"300 K": [-641, -443, -249, -80], "600 K": [-725, -527, -330, -143], "900 K": [-772, -573, -376, -183]}, "seebeck_coefficient_by_axis_microvolt_per_K": {"a": {"300 K": [-694, -496, -300, -123], "600 K": [-774, -576, -378, -186], "900 K": [-811, -612, -414, -217]}, "c": {"300 K": [-689, -491, -295, -118], "600 K": [-768, -569, -372, -180], "900 K": [-806, -608, -410, -213]}}, "conductivity_over_relaxation_time_1e18_per_ohm_m_s": {"300 K": [0.013, 0.13, 1.3, 12], "600 K": [0.011, 0.11, 1.1, 11], "900 K": [0.0096, 0.096, 0.96, 9.1]}, "conductivity_over_relaxation_time_by_axis_1e18_per_ohm_m_s": {"a": {"300 K": [0.01, 0.1, 1.0, 9.7], "600 K": [0.009, 0.09, 0.89, 8.5], "900 K": [0.0077, 0.077, 0.77, 7.3]}, "c": {"300 K": [0.019, 0.19, 1.9, 18], "600 K": [0.016, 0.16, 1.6, 15], "900 K": [0.013, 0.13, 1.3, 13]}}, "fermi_level_above_the_conduction_band_bottom_eV": {"300 K": [-0.15, -0.08, -0.02, 0.06], "600 K": [-0.35, -0.23, -0.11, 0.03], "900 K": [-0.57, -0.39, -0.21, -0.02]}, "conductivity_mass_in_electron_masses": {"300 K": [2.1, 2.1, 2.2, 2.3], "600 K": [2.5, 2.5, 2.5, 2.6], "900 K": [2.9, 2.9, 2.9, 3.1]}, "seebeck_mass_in_electron_masses": {"300 K": [4.7, 4.7, 4.6, 4.5], "600 K": [4.3, 4.3, 4.3, 4.1], "900 K": [3.8, 3.8, 3.8, 3.7]}, "highest_power_factor_over_relaxation_time_1e10_W_per_m_K2_s": {"300 K": 19, "600 K": 36, "900 K": 42}, "doping_at_that_power_factor_per_cm3": {"300 K": 7e+20, "600 K": 1e+21, "900 K": 1e+21}, "seebeck_coefficient_at_that_power_factor_microvolt_per_K": {"300 K": -147, "600 K": -183, "900 K": -215}, "gap_of_these_bands_eV": 4.29}, "ground_state": {"method": "r²SCAN", "program": "dft", "energy_above_hull_meV_per_atom": 0, "magnetic_order": "none"}, "notes_on_the_results": {"notes": ["The bands are r²SCAN's, corrected by a fit to HSE06's own levels at 47 k-points. Near the edges the fit misses a point that is left out of it by about 1 meV, on average.", "The bands have a gap of 4.29 eV, against a gap of 2.65 eV in r²SCAN with spin–orbit coupling.", "Within 0.3 eV of their bottom, the conduction bands have minima at the zone-boundary point k = (0, 0.5, 1) (3 valleys). Here k is in the reciprocal axes of the conventional cell. Valleys with a barrier of under 15 meV between them count as one.", "The highest power factor is sought among the dopings of 10¹⁷ to 10²¹ per cm³ that give the coefficient the carriers' own sign, and leave the Fermi level within 0.5 eV of the gap. At 600 and 900 K it is still rising at one of those limits."]}, "run_times": {"this_property": ["r²SCAN+SOC single point with band energies, 2 runs (8 atoms, 98 k-points): 11 s (bands at 74 k-points) and 15 s (bands at 123 k-points) on 16 vCPUs (AMD EPYC).", "r²SCAN+SOC single point with band energies, 2 runs (8 atoms, 98 k-points): 11 s (bands at 10 k-points) and 11 s (bands at 9 k-points) on 4 vCPUs (AMD EPYC).", "Gaussian-process model of a hybrid's correction to the bands, 3 runs: 1 s each on 4 vCPUs (Intel Xeon), summing to 3 s.", "HSE06+SOC single point with band energies, 2 runs (8 atoms, 50 k-points, light settings): 53 s (bands at 21 k-points) and 53 s (bands at 16 k-points) on 16 vCPUs (AMD EPYC).", "BoltzTraP2, band interpolation and Boltzmann transport (8 atoms, 5 bands, 166 irreducible k-points): 5 s on 4 vCPUs (Intel Xeon).", "BoltzTraP2, band interpolation and search for valleys (8 atoms, 5 bands, 166 irreducible k-points): 2 s on 4 vCPUs (Intel Xeon).", "Together these used 37 vCPU-minutes."]}}